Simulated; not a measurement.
{"formula": "VW5Mo6", "space_group": "Immm", "property": "relaxed structure and formation energy", "method": {"name": "r²SCAN", "program": "dft", "known_error": "On alloys and other crystals with few anions or none in our tests, it missed measured formation enthalpies by 0.05 eV per atom and volumes by 1.5% on average. Its competing phases and elements may have used any of our builds. Put on one zero, their energies agreed within 0.13 meV per atom in nine of ten, but about one magnetic run in fifty ended in another state."}, "notes": ["A learned potential took the relaxation's first steps, and DFT finished it. No distortion of lower symmetry was looked for, except any that an order of spins or orbitals brings, so the crystal may be unstable against one.", "The values with spin–orbit coupling rest on a further run, with no atom moved. All the others leave it out.", "The hull is built from a list of measured and predicted phases of these elements, in the same method. Most of those were relaxed by a learned potential and then loosely by DFT, which in a few left the potential's cell as it was.", "In our tests the cohesive energies of 22 transition metals missed by 0.4 eV per atom on average, and a compound carries its elements' errors in proportion.", "The states at the Fermi level are averaged over about 0.1 eV.", "A label such as W1 counts that element's sites, in the structure's order.", "The formation energy is relative to bcc V, bcc W and bcc Mo.", "Our list of phases has no other structure of this formula, so none was compared."], "structure": {"cell": {"a": 4.45, "b": 6.286, "c": 13.341}, "sites": [["V", "2a", 0, 0, 0], ["W", "2d", 0.5, 0, 0.5], ["W", "4i", 0, 0, 0.3338], ["W", "4j", 0.5, 0, 0.1661], ["Mo", "4h", 0, 0.2524, 0.5], ["Mo", "8l", 0, 0.2488, 0.1658]], "relaxed_in": "r²SCAN", "before_relaxation": {"source": "a calculated one from the Alexandria database", "space_group": "Immm", "cell": {"a": 4.47, "b": 6.329, "c": 13.403}, "sites": [["V", "2a", 0, 0, 0], ["W", "2d", 0.5, 0, 0.5], ["W", "4i", 0, 0, 0.3338], ["W", "4j", 0.5, 0, 0.1662], ["Mo", "4h", 0, 0.2526, 0.5], ["Mo", "8l", 0, 0.2486, 0.1658]]}}, "values": {"formation_energy_eV_per_atom": -0.048, "energy_above_hull_meV_per_atom": 0, "cohesive_energy_eV_per_atom": 6.57, "band_gap_eV": 0.0, "states_at_fermi_level_per_eV_per_atom": 0.44, "unenhanced_sommerfeld_coefficient_mJ_per_K2_per_mol_of_atoms": 1.04, "density_g_per_cm3": 13.76, "volume_Å3_per_atom": 15.55, "magnetic_order": "none", "formation_energy_with_spin_orbit_eV_per_atom": -0.041, "band_gap_with_spin_orbit_eV": 0.0, "states_at_fermi_level_with_spin_orbit_per_eV_per_atom": 0.43, "dimensions_of_bonding": 3, "is_polar": false, "nearest_neighbours_Å": {"V–Mo": 2.71, "W–Mo": 2.71}, "neighbours": {"V": "8 Mo (4 at 2.71 and 4 at 2.72 Å) and 6 W at 3.14 Å", "W1": "8 Mo (4 at 2.72 and 4 at 2.73 Å), 4 W at 3.14 Å and 2 V at 3.14 Å", "W2": "8 Mo at 2.73 Å and 6 W (4 at 3.14 and 2 at 3.16 Å)", "W3": "8 Mo (2 at 2.71, 4 at 2.72 and 2 at 2.74 Å), 2 V at 3.14 Å and 4 W (2 at 3.14 and 2 at 3.16 Å)", "Mo1": "6 W (2 at 2.71 and 4 at 2.73 Å), 2 V at 2.72 Å and 6 Mo (1 at 3.11, 4 at 3.14 and 1 at 3.17 Å)", "Mo2": "1 V at 2.71 Å, 7 W (3 at 2.72, 3 at 2.73 and 1 at 2.74 Å) and 6 Mo (1 at 3.13, 2 at 3.14 and 3 at 3.16 Å)"}, "lowest_mixture_of_other_formulas": [{"formula": "WMo", "space_group": "Pm-3m", "share_of_atoms": 0.467, "formation_energy_eV_per_atom": -0.008, "structure_is_from": "OQMD"}, {"formula": "VWMo4", "space_group": "Cmmm", "share_of_atoms": 0.4, "formation_energy_eV_per_atom": -0.082, "structure_is_from": "Alexandria"}, {"formula": "VW7", "space_group": "P4/mmm", "share_of_atoms": 0.133, "formation_energy_eV_per_atom": -0.056, "structure_is_from": "OQMD"}], "energy_above_that_mixture_meV_per_atom": -4}, "notes_on_the_results": {"notes": ["The relaxed crystal is itself among the listed phases, one from Alexandria.", "No lower state came from starting with parallel spins."]}, "run_times": {"relaxation_and_ground_state": ["The learned potential PET-OMat, first guess at the structure, which DFT may not use (12 atoms): 10 s on 4 vCPUs (Intel Xeon).", "r²SCAN single point, 5 runs (12 atoms): from 8 s (200 k-points, light settings) to 15 s (200 k-points, spin-polarised, light settings) on 4 vCPUs (AMD EPYC), summing to 58 s.", "r²SCAN relaxation, 2 runs (12 atoms): 11 s (192 k-points, 5 steps) and 14 s (480 k-points, 4 steps) on 16 vCPUs (Intel Xeon).", "r²SCAN single point with band energies (12 atoms, 243 k-points, bands at 220 k-points): 12 s on 16 vCPUs (Intel Xeon).", "r²SCAN single point with density of states (12 atoms, 135 k-points, 1,080-point k-mesh for the density of states): 12 s on 16 vCPUs (Intel Xeon).", "r²SCAN+SOC single point with density of states (12 atoms, 135 k-points, 1,080-point k-mesh for the density of states): 39 s on 16 vCPUs (Intel Xeon).", "Together these used 28 vCPU-minutes."]}}